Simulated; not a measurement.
{"step": "CH3C(O)CC(CH3)O* → CH3CCC(CH3)O* + O*", "face": "RhAl(110)", "about": "Part of a network of reactions for the thermal atomic layer deposition of RhAl on itself. The slab was cut from the crystal at rev-vdW-DF2's lattice (a = 2.990 Å), and is 6.4 Å thick, with its lowest 50% of atoms held and Al and Rh outermost. In rev-vdW-DF2 it had the lowest surface energy of 8 endings of 5 low-index faces that aren't polar, each in its smallest cell, at chemical potentials midway between those of the film's equilibria with its two neighbouring solids. In rev-vdW-DF2's tests of this slab with Cl, CO and an adatom, a finer k-mesh than the energies' moved an energy of adsorption by up to 0.04 eV (2.3%), a wider cell (where the site was the same) by 0.009 eV (0.5%), and more held layers by 0.06 eV (3.7%), where the percentages are of those energies' mean size.", "method": "Plane-wave PAW DFT in our DFT code. rev-vdW-DF2 made the structures and vibrations, from starts that learned potentials proposed, and r²SCAN+rVV10, optB88-vdW and RPBE are single points on those structures. optB88-vdW is close kin to rev-vdW-DF2, so their agreement shows little, and RPBE has no dispersion, so it binds large fragments too weakly. A star marks what is adsorbed. Each fragment is alone in its cell on a clean face, where a film that grows is crowded and rough. Energies are electronic, with no zero-point energy unless they say so. The slab is Al32Rh32, with its lowest 32 atoms held, in a cell of 1.01 nm² by 25 Å, with a dipole correction. Its k-mesh is 2×2 shifted for structures and 3×3 for energies, which are extrapolated from a Gaussian smearing of 0.2 eV. Each energy had a search for lower electronic states. rev-vdW-DF2's also tested for a magnet, and the other methods have spin only where it found one. Wavenumbers are with the slab held still, so by the reduced mass the stretch of a bond to one of its atoms is too low, by up to about half where that atom is much the lighter. Reactants and products are each at their lowest found, and apart, from runs that aren't among those timed here. Atoms count as bonded within 1.22 times the sum of their covalent radii plus 0.1 Å, and hollows of different stacking aren't told apart.", "search": "The learned potential PET-MAD began 18 scans and 40 guesses with the bonds half made, and refined the lowest, which it also tried at 24 other places. Another learned potential climbed from 32 copies of the lowest tops. DFT tried 2 of the lowest paths, and a lower one may exist. Moves between sites and conformers are taken to be faster than the step. One calculator jumped between all these structures, which is the likely cause of any warning on its trajectory's energy.", "known_errors": ["Against 15 barriers of small molecules on Ru, Rh, Ir and NiAl, derived from measurements (three are those of functionals that match molecular beams, one of them RPBE), the mean absolute error was 0.41 eV (46% of the mean size) in rev-vdW-DF2, 0.50 (55%) in r²SCAN+rVV10, 0.35 (39%) in optB88-vdW and 0.16 (18%) in RPBE. On average rev-vdW-DF2 put the 7 from the gas 0.56 eV (77%) too low, the 5 splittings on the surface 0.29 eV (31%) too low and the 3 recombinations 0.28 eV (22%) too high. In rev-vdW-DF2, 29 differences between them of over 0.2 eV (0.87 on average) were 58% off, and 86% had the right sign. So rev-vdW-DF2 missed our pass mark (0.2 eV and 25%, with differences under 50% off and 85% right in sign). RPBE met it. Trends between faces are barely tested. No measured case had a halogen, a precursor or a large ligand, or was on Mo or a silicide.", "A random 162 steps were searched again on PET-MAD alone, about three times as hard and from another seed. In rev-vdW-DF2 its top was over 0.1 eV lower (about 14% of a typical barrier) in 24, and that much higher in 11. Only 10 of the lower ones were converged saddles that lead to the products, and those were at most 0.5 eV lower.", "As a test of the program alone, VASP made r²SCAN+rVV10 single points on the same structures for 1099 steps of smaller fragments without spin. Its barriers differed from our DFT code's by a mean 0.004 eV (0.6% of their mean size), and by at most 0.03."], "outcome": "The top is a saddle that was converged on DFT's forces, with a negative curvature along its mode. DFT relaxations from its two sides gave the structures before and after it. Those could stop at 0.05 eV/Å, so either may be a shelf and no true minimum.", "top_above_the_reactants_eV": {"rev-vdW-DF2": 0.72, "r²SCAN+rVV10": 0.76, "optB88-vdW": 0.68, "RPBE": 1.01, "range": "0.33 eV, 42% of their mean size (0.08 eV without RPBE)"}, "reaction_energy_eV": {"rev-vdW-DF2": -0.23, "r²SCAN+rVV10": -0.25, "optB88-vdW": -0.29, "RPBE": -0.08, "range": "0.21 eV, 99% of their mean size (0.06 eV without RPBE)", "signs": "agree"}, "rates": {"about": "By transition-state theory, at kT/h over the highest in free energy of the top and the two sides, with no tunnelling, diffusion or count of equivalent paths. Where two fragments meet, a constant is per site, and is to be multiplied by both coverages. The adsorbate's atoms vibrate harmonically on a rigid slab, with imaginary modes and those under 50 cm⁻¹ raised to that, which understates the entropy of what is loosely bound.", "°C": [200, 300, 400], "forward": {"rev-vdW-DF2_zero_point_change_to_the_top_eV": -0.06, "rev-vdW-DF2_prefactor_over_the_top_at_300_°C_per_s": "1.5e+12", "log10_rate_constant_per_s": {"rev-vdW-DF2": [5.1, 6.3, 7.2], "r²SCAN+rVV10": [4.7, 6.1, 7.0], "optB88-vdW": [5.6, 6.8, 7.6], "RPBE": [2.0, 3.8, 5.1], "range": [3.6, 3.0, 2.5], "range_without_RPBE": [0.9, 0.7, 0.6]}}, "backward": {"rev-vdW-DF2_zero_point_change_to_the_top_eV": 0.01, "rev-vdW-DF2_prefactor_over_the_top_at_300_°C_per_s": "1.4e+12", "log10_rate_constant_per_s": {"rev-vdW-DF2": [1.9, 3.7, 4.9], "r²SCAN+rVV10": [1.4, 3.3, 4.6], "optB88-vdW": [1.8, 3.6, 4.9], "RPBE": [0.5, 2.5, 3.9], "range": [1.4, 1.2, 1.0], "range_without_RPBE": [0.5, 0.4, 0.3]}}}, "in_rev-vdW-DF2": {"apart": {"CH3C(O)CC(CH3)O*": "O to 1 Al (×2); C to 2 Rh", "CH3CCC(CH3)O*": "C to 2 Rh; C to 1 Al and 1 Rh; O to 1 Al", "O*": "O to 2 Al and 1 Rh"}, "along_the_path": {"before": {"eV_against_the_top_on_the_structures_mesh": -0.04, "parting_C5–O6_Å": 1.52, "bonded": "C to 1 Al and 1 Rh (×2); O to 2 Al; O to 1 Al"}, "top": {"eV_against_the_top_on_the_structures_mesh": 0.0, "parting_C5–O6_Å": 1.73, "bonded": "C to 1 Al and 1 Rh (×2); O to 2 Al; O to 1 Al"}, "after": {"eV_against_the_top_on_the_structures_mesh": -0.81, "parting_C5–O6_Å": 2.99, "bonded": "C to 1 Rh; O to 2 Al and 1 Rh; C to 1 Al and 1 Rh; O to 1 Al"}}, "at_the_top": {"bonds_to_the_slab_Å": {"C5–Rh(s)": [2.09], "C5–Al(s)": [2.4], "O6–Al(s)": [1.85, 1.94], "C7–Al(s)": [2.11], "C7–Rh(s)": [2.15], "O13–Al(s)": [1.85]}, "own_bonds_Å": {"C1–C5": 1.5, "C5–O6": 1.73, "C5–C7": 1.46, "C7–C8": 1.4, "C8–C9": 1.5, "C8–O13": 1.31}, "bader_charge_e": -2.26, "bader_charges_e": {"C1": 0.05, "C5": 0.03, "O6": -1.33, "C7": -0.55, "C8": 0.69, "C9": 0.02, "O13": -1.31}, "work_function_eV": {"clean": 5.05, "with_it": 4.41}, "d_band_centre_of_the_bonded_atoms_when_clean_eV": -1.61, "largest_move_of_a_slab_atom_Å": 0.24, "wavenumbers_cm-1": "301i 57 121 136 148 169 202 236 267 280 310 382 399 441 526 585 604 658 800 953 965 1000 1001 1036 1196 1306 1335 1338 1378 1407 1420 1429 1444 2934 2949 2998 3010 3023 3050", "structure_Å": "C1 0.00 0.00 2.92; H2 0.74 0.79 2.76; H3 0.53 -0.90 3.26; H4 -0.69 0.32 3.72; C5 -0.74 -0.34 1.65; O6 -1.61 1.10 1.22; C7 -1.74 -1.39 1.54; C8 -2.83 -1.63 2.39; C9 -3.03 -0.93 3.70; H10 -2.29 -1.26 4.44; H11 -2.91 0.16 3.58; H12 -4.04 -1.15 4.08; O13 -3.80 -2.44 2.04; Al(s) -2.44 -0.14 -0.02; Rh(s) 0.37 -0.45 -0.12; Al(s) -0.59 2.10 0.05; Rh(s) -1.35 -2.67 -0.14; Al(s) -4.04 -2.77 0.24"}}, "run_times": ["a search for a fragment's poses with the learned potential PET-MAD (77 atoms): 508 s on 16 vCPUs (Intel Xeon).", "a search for a step's saddles with the learned potential PET-MAD (77 atoms): 931 s on 16 vCPUs (AMD EPYC).", "rev-vdW-DF2 search for a saddle and its ends in our DFT code, with the learned potential PET-MAD choosing the steps (77 atoms): 487 s on 16 vCPUs (Intel Xeon).", "rev-vdW-DF2 relaxation of a slab in our DFT code (64 atoms): 21 s on 16 vCPUs (AMD EPYC).", "rev-vdW-DF2 single point on a slab in our DFT code, with a search for lower electronic states, 3 runs (64 to 77 atoms): 12 to 523 s each on 16 vCPUs (AMD EPYC, Intel Xeon).", "r²SCAN+rVV10 single point on a slab in our DFT code, with a search for lower electronic states, 2 runs (64 to 77 atoms): 72 to 316 s each on 16 vCPUs (AMD EPYC, Intel Xeon).", "optB88-vdW single point on a slab in our DFT code, with a search for lower electronic states, 2 runs (64 to 77 atoms): 21 to 137 s each on 16 vCPUs (AMD EPYC, Intel Xeon).", "RPBE single point on a slab in our DFT code, with a search for lower electronic states, 2 runs (64 to 77 atoms): 18 to 37 s each on 16 vCPUs (AMD EPYC, Intel Xeon).", "searches for saddles and their ends with a learned potential, and not DFT (77 atoms): 27 s on one shared H100.", "rev-vdW-DF2 force constants of an adsorbate by finite differences in our DFT code, 3 runs (77 atoms): 310 to 1,562 s each on 16 vCPUs (AMD EPYC, Intel Xeon)."]}